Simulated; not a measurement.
{"formula": "Zr4FePt", "space_group": "I422", "property": "plasma frequency and Fermi velocity", "method": {"name": "r²SCAN", "program": "The DFT code and BoltzTraP2 26.3.1", "known_error": "In our tests on 28 metals, its plasma frequencies missed the measured ones by 13% in the median and were mostly too high, most of all in the magnets Fe and FeSn, at 1.7 and 2.6 times the measured."}, "notes": ["BoltzTraP2 interpolated the bands from 2844 irreducible k-points. The sums over the Fermi surface are at 300 K, without spin–orbit coupling. The plasma frequency is Drude's, unscreened. All electrons are taken to have one mean free path λ, which isn't calculated. Correlations that make electrons heavier are left out.", "These are the figures of the magnetic order that is given, and can change much with that order.", "The remaining notes are on the crystal's structure and ground state.", "r²SCAN puts the magnetic metals Cr, Fe and Co too low in energy beside many of their compounds, so one that has been made can seem unstable, most of all where that element is among its competing phases.", "r²SCAN can give a metal moments that are too large, or that the real one lacks, and can choose the wrong order."], "values": {"plasma_frequency_eV": 2.33, "rms_fermi_velocity_1e5_m_per_s": 2.06, "resistivity_times_mean_free_path_1e-16_ohm_m2": 20.8, "lowest_plasma_frequency_eV": 2.11, "highest_plasma_frequency_eV": 2.71, "resistivity_times_mean_free_path_along_best_axis_1e-16_ohm_m2": 15.7, "resistivity_times_mean_free_path_along_worst_axis_1e-16_ohm_m2": 24.8, "spin_polarisation_of_current_percent": 7}, "structure": {"cell": {"a": 6.697, "c": 5.312}, "sites": [["Zr", "8j", 0.1611, 0.6611, 0.25], ["Fe", "2a", 0, 0, 0], ["Pt", "2b", 0, 0, 0.5]], "relaxed_in": "r²SCAN", "starting_structure": "a calculated one, made by putting other elements into a structure from the Materials Project or the Crystallography Open Database and relaxing it with the learned potential PET-OMat"}, "ground_state": {"method": "r²SCAN", "program": "dft", "energy_above_hull_meV_per_atom": 60, "magnetic_order": "ferromagnetic"}, "notes_on_the_results": {"notes": ["The plasma frequency is 2.11 eV in the ab plane and 2.71 along c, with a root mean square of 2.33.", "The resistivity times λ is 24.8 × 10⁻¹⁶ Ω m² in the ab plane and 15.7 along c, with a harmonic mean of 20.8.", "The mean plasma frequency is 1.70 eV for the majority spin and 1.59 eV for the minority spin, which add in squares. In these sums the two spins have 0.38 and 0.59 states per eV and atom, with root-mean-square velocities of 2.40 and 1.81 × 10⁵ m/s. With one relaxation time, the current's spin polarisation is 7%, in favour of the majority spin."]}, "run_times": {"this_property": ["r²SCAN single point with band energies, 13 runs (6 atoms, 768 k-points, spin-polarised): from 13 s (bands at 75 k-points) to 86 s (bands at 711 k-points) on 16 vCPUs, summing to 6.7 min.", "BoltzTraP2, band interpolation and Boltzmann transport, 5 runs (6 atoms, 13 bands): from 6 s (75 irreducible k-points) to 69 s (2,844 irreducible k-points) on 4 vCPUs (Intel Xeon), summing to 1.7 min.", "Together these used 1.9 vCPU-hours."]}}